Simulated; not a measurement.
{"formula": "AgAu4Zn3", "space_group": "P4/mmm", "property": "Mössbauer parameters", "of": {"nucleus": "197Au"}, "method": {"name": "r²SCAN", "program": "dft", "known_error": "Those of linear gold(I) were 11 to 38% too small, and those of square-planar gold(III) up to 1.9 mm/s off, most of all where the measured one is near zero."}, "notes": ["Spin–orbit coupling is left out, which can move the gradients at and beside Au. In our tests it moved some heavy elements' by next to nothing, and Bi's in Bi₂Se₃ by over half.", "Where the asymmetry is near 1, the signs and Vzz's axis say little."], "structure": {"cell": {"a": 4.267, "c": 7.083}, "sites": [["Ag", "1a", 0, 0, 0], ["Au", "4i", 0, 0.5, 0.2642], ["Zn", "1b", 0, 0, 0.5], ["Zn", "1c", 0.5, 0.5, 0], ["Zn", "1d", 0.5, 0.5, 0.5]], "relaxed_in": "r²SCAN", "starting_structure": "a calculated one from the Alexandria database"}, "values": {"sites": {"Au": {"isomer_shift_mm_per_s": null, "quadrupole_splitting_mm_per_s": 0.7, "Vzz_1e21_V_per_m2": 5.99, "asymmetry": 0.82, "Vzz_axis": "along c"}}}, "ground_state": {"method": "r²SCAN", "program": "dft", "energy_above_hull_meV_per_atom": 18, "magnetic_order": "none"}, "notes_on_the_results": {"notes": ["The parameters are for atoms at rest. Velocities are for the γ ray of 77.3 keV. The splitting has the sign of eQVzz, for the ground level's tabulated quadrupole moment Q of +547 mb (Stone, IAEA, INDC(NDS)-0833, 2021).", "At Au the isomer shift comes out as +1.60 mm/s.", "At Au, a coarser mesh of k-points changes the quadrupole splitting by 0.05 mm/s.", "By Löwdin's projections in the DFT code, Au's d orbitals hold 9.79 electrons, and dxy + dx²−y² − (dxz + dyz)/2 − dz² is 0.00, with z along the axis of Vzz. These counts move charge from anions to cations, so they compare only between sites with like neighbours, and to about 0.03 electron. A positive imbalance makes Vzz more positive, but uneven p orbitals, which aren't counted, often outweigh it.", "The isomer shift is against a source in Pt, from the density at the nucleus by a straight line that is fitted to the measured shifts of 12 sites. It misses those by nearly a fifth of their range, so the shift isn't given as a value."]}, "run_times": {"this_property": ["r²SCAN single point with electric field gradients (8 atoms, 3,072 k-points): 49 s on 4 vCPUs (Intel Xeon).", "r²SCAN single point with electric field gradients on a coarser k-mesh as a check (8 atoms, 1,440 k-points): 35 s on 4 vCPUs (Intel Xeon).", "r²SCAN single point (8 atoms, 720 k-points): 32 s on 4 vCPUs (AMD EPYC).", "Together these used 7.7 vCPU-minutes."]}}